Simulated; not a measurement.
{"formula": "AgSeS", "space_group": "R3m", "property": "orbital make-up of the electronic states", "method": {"name": "r²SCAN, with Löwdin's projections of the states", "program": "our DFT code", "known_error": "In our tests on 61 crystals, our DFT code and VASP agreed within 0.05 eV on a centre and 1 point on a share nine times in ten, but another choice of orbitals often changes a share by 10 to 60% of itself, and typically moves a centre by 0.1 eV, or by 0.3 for an early metal's d and 0.7 for a metal's p."}, "notes": ["Our DFT code projects the states on free atoms' orbitals, made orthogonal by Löwdin's method, and our own script averages over energy, so counts and shares are approximate.", "A shell's centre is the mean energy of the middle 80% of its filled states, over all its element's atoms, and its marks are the means around their 10% and 90% points. Its count includes its share of the bonds, so a formally empty shell has one too.", "Energies are from the Fermi level, and states are counted down to −12 eV, or −17 for Se 4p and S 3p. A shell may have gaps between its marks, so its centre is a mean and needn't be a level. Weight in a distant band can pull a mark far out, and the centre too.", "Densities of states are of both spins, and are converged to about 5%, except beside narrow peaks and in dips. Those at the Fermi level are averaged over about 0.1 eV, so beside a steep edge they take in its tail.", "The rest of the states lies in shells that aren't named, such as most elements' outer s, or in no orbital, as between the atoms. Most metals' empty p shells aren't projected on, so their neighbours' counts and shares take in part of that weight.", "These states are calculated without spin–orbit coupling, which would split Se 4p."], "caution": "The crystal's structure or ground state is in some doubt; see the notes after the results.", "values": {"filled_shells": {"Ag 4d": {"electrons_per_atom": 9.7, "centre_eV": -4.21, "lower_mark_eV": -5.5, "upper_mark_eV": -2.6}, "Se 4p": {"electrons_per_atom": 4.3, "centre_eV": -3.55, "lower_mark_eV": -7.1, "upper_mark_eV": -0.7}, "S 3p": {"electrons_per_atom": 4.5, "centre_eV": -3.87, "lower_mark_eV": -6.9, "upper_mark_eV": -1.1}}, "states_at_the_fermi_level_per_eV_per_atom": 0.46, "mean_states_per_eV_per_atom_in_ranges_from_the_fermi_level": {"−1.5 to 0 eV": 0.44, "−0.3 to 0 eV": 0.47, "0 to 0.3 eV": 0.41, "0 to 1.5 eV": 0.23}, "shares_at_the_fermi_level_percent": {"Se 4p": 47, "S 3p": 34, "Ag 4d": 14, "the rest": 4}, "states_at_the_fermi_level_per_eV_per_atom_of_its_element": {"Ag 4d": 0.2, "Se 4p": 0.65, "S 3p": 0.48}}, "structure": {"cell": {"a": 4.066, "c": 14.407}, "sites": [["Ag", "3a", 0, 0, 0], ["Se", "3a", 0, 0, 0.4329], ["S", "3a", 0, 0, 0.5831]], "relaxed_in": "r²SCAN", "starting_structure": "a calculated one from the Alexandria database"}, "ground_state": {"method": "r²SCAN", "program": "our DFT code", "energy_above_hull_meV_per_atom": 44, "magnetic_order": "none"}, "notes_on_the_results": {"notes": ["Within 1.5 eV of the Fermi level the density of states, per eV and atom and averaged over about 0.1 eV, is highest (0.75) at the lower end of that range. Within 1.5 eV of the Fermi level it is lowest (0.020) at +1.20 eV.", "The remaining notes are on the crystal's structure and ground state.", "Another structure of this formula, one from Alexandria in space group P2/m, lies 29 meV per atom below the crystal."]}, "run_times": {"this_property": ["Our DFT code, r²SCAN single point with density of states (3 atoms, 10×10×10 k-mesh, 19×19×19 k-mesh for the density of states): 69 s on 4 vCPUs (Intel Xeon)."]}}